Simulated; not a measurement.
{"formula": "MgTiIrPt", "space_group": "I-4m2", "property": "electric field gradients and quadrupole couplings", "method": {"name": "r²SCAN", "program": "dft", "known_error": "These runs use's own PAW data, which differ from the ground state's."}, "notes": ["The gradients are for atoms at rest. Vzz is the tensor's principal value of largest size. A coupling is the size of eQVzz/h, for the isotope's tabulated quadrupole moment Q (Stone, IAEA, INDC(NDS)-0833, 2021).", "Spin–orbit coupling is left out, which can move the gradients at and beside Ir and Pt. In our tests it moved some heavy elements' by next to nothing, and Bi's in Bi₂Se₃ by over half.", "We haven't compared a gradient at Pt with measurement, so the known error doesn't cover it."], "caution": "Some of these results are doubtful; see the notes after them.", "structure": {"cell": {"a": 4.167, "c": 6.915}, "sites": [["Mg", "2a", 0, 0, 0], ["Ti", "2b", 0, 0, 0.5], ["Ir", "2c", 0, 0.5, 0.25], ["Pt", "2d", 0, 0.5, 0.75]], "relaxed_in": "r²SCAN", "starting_structure": "a calculated one from the Alexandria database"}, "values": {"sites": {"Mg": {"Vzz_1e21_V_per_m2": -0.11, "asymmetry": 0.0, "isotope": "25Mg", "quadrupole_coupling_size_MHz": 0.524, "highest_NQR_line_MHz": 0.157}, "Ti": {"Vzz_1e21_V_per_m2": -0.6, "asymmetry": 0.0, "isotope": "49Ti", "quadrupole_coupling_size_MHz": 3.56, "highest_NQR_line_MHz": 0.762}, "Ir": {"Vzz_1e21_V_per_m2": 8.7, "asymmetry": 0.0, "Vzz_axis": "along c", "isotope": "191Ir", "quadrupole_coupling_size_MHz": 172, "highest_NQR_line_MHz": 85.8}, "Pt": {"Vzz_1e21_V_per_m2": 10.6, "asymmetry": 0.0}}}, "ground_state": {"method": "r²SCAN", "program": "dft", "energy_above_hull_meV_per_atom": 50, "magnetic_order": "none"}, "notes_on_the_results": {"notes": ["By Löwdin's projections in the DFT code, Ir's d orbitals hold 8.27 electrons, and dxy + dx²−y² − (dxz + dyz)/2 − dz² is −0.10, with z along the axis of Vzz. These counts move charge from anions to cations, so they compare only between sites with like neighbours, and to about 0.03 electron. A positive imbalance makes Vzz more positive, but uneven p orbitals, which aren't counted, often outweigh it.", "The gradient at Pt is what is left of large parts that cancel.", "The gradient at Ir is less sure than the known error says.", "At Mg, Ti and Pt, a coarser mesh of k-points may change the gradient by up to a quarter, or by 0.04 × 10²¹ V/m² where it is small."]}, "run_times": {"this_property": ["r²SCAN single point with electric field gradients (4 atoms, 18,000 k-points): 94 s on 4 vCPUs (Intel Xeon).", "r²SCAN single point with electric field gradients on a coarser k-mesh as a check (4 atoms, 6,400 k-points): 52 s on 4 vCPUs (Intel Xeon).", "r²SCAN single point (4 atoms, 3,456 k-points): 30 s on 4 vCPUs (AMD EPYC).", "Together these used 12 vCPU-minutes."]}}